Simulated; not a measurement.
{"series": "Capture at the levels of B_Al–N_i in wurtzite AlN", "what_changes": "the charge", "about": "These values are gathered from the members' own records, and the series may have further members that aren't given here. A pair of members is compared in the methods that have both. The methods disagree on it if two put it in opposite orders, each by more than any stated margin, and it's otherwise too close to tell if one is within that margin. Signs are counted likewise. A percentage is null where the mean size is within the margin. Agreement between methods doesn't show that they're right.", "quantities": [{"quantity": "the level above the valence band, in eV", "methods_and_checks": ["DFT, in supercells of 120 to 224 sites, with the screened hybrid HSE06, r²SCAN with 1/ε∞ of exact exchange (DD-r²SCAN), the middle-range hybrid HISS and plain r²SCAN. Each has its own band edges and its own curves, along the line between the two charges' minima. A small v is a vacancy. HSE06's levels passed their lab check, missing 55 measured ones, mostly in Si, Ge and GaN, by 0.13 eV on average (10% of the gap), while HISS's and r²SCAN's failed it. HSE06's differences within a host missed by 0.14 eV, nearly their own mean size, its only three in oxides were about 0.4 eV too shallow, and no gate oxide or silicon nitride was checked."], "members": [{"member": "(+3/+2)", "note": "It's outside the gap in r²SCAN.", "HSE06": 0.38, "DD-r²SCAN": 0.72, "HISS": 0.68, "r²SCAN": -0.15}, {"member": "(+1/0)", "note": "Its own record has further notes.", "HSE06": 1.62, "DD-r²SCAN": 2.17, "HISS": 2.07, "r²SCAN": 1.12}, {"member": "(0/-1)", "HSE06": 2.74, "DD-r²SCAN": 3.26, "HISS": 3.22, "r²SCAN": 2.17}, {"member": "(-2/-3)", "note": "-2 is never the stable charge. Its own record has further notes.", "HSE06": 4.19, "DD-r²SCAN": 4.8, "HISS": 4.72, "r²SCAN": 3.75}], "agreement": {"margin": 0.03, "all methods": {"on_each_pair's_order": {"agree": 6, "disagree": 0}}, "DD-r²SCAN against HSE06": {"on_each_member's_sign": {"agree": 4, "disagree": 0}, "on_each_pair's_order": {"agree": 6, "disagree": 0}, "mean_difference": 0.505, "mean_absolute_difference_as_percent_of_the_mean_size": 22.6, "mean_absolute_difference_in_changes_between_members_as_percent_of_their_mean_size": 6.7}, "HISS against HSE06": {"on_each_member's_sign": {"agree": 4, "disagree": 0}, "on_each_pair's_order": {"agree": 6, "disagree": 0}, "mean_difference": 0.44, "mean_absolute_difference_as_percent_of_the_mean_size": 19.7, "mean_absolute_difference_in_changes_between_members_as_percent_of_their_mean_size": 5.7}, "r²SCAN against HSE06": {"on_each_pair's_order": {"agree": 6, "disagree": 0}, "mean_difference": -0.51, "mean_absolute_difference_as_percent_of_the_mean_size": 22.8, "mean_absolute_difference_in_changes_between_members_as_percent_of_their_mean_size": 3.3}}}, {"quantity": "the mean of the two charges' relaxation energies, in eV", "methods_and_checks": ["DFT, in supercells of 120 to 224 sites, with the screened hybrid HSE06, r²SCAN with 1/ε∞ of exact exchange (DD-r²SCAN), the middle-range hybrid HISS and plain r²SCAN. Each has its own band edges and its own curves, along the line between the two charges' minima. A small v is a vacancy. These missed their lab check: 20 in HSE06, mostly in GaN, were too large by 0.17 eV on average (53% of their mean), as an offset and not a factor, though changes within a host were good to 28%."], "members": [{"member": "(+3/+2)", "HSE06": 1.1, "DD-r²SCAN": 1.2, "HISS": 1.3, "r²SCAN": 0.92}, {"member": "(+1/0)", "note": "Its own record has further notes.", "HSE06": 1.35, "DD-r²SCAN": 1.44, "HISS": 1.5, "r²SCAN": 1.21}, {"member": "(0/-1)", "HSE06": 1.05, "DD-r²SCAN": 1.12, "HISS": 1.16}, {"member": "(-2/-3)", "note": "-2 is never the stable charge. Its own record has further notes.", "HSE06": 1.56, "DD-r²SCAN": 1.65, "HISS": 1.71, "r²SCAN": 1.46}]}, {"quantity": "the classical barrier to capturing an electron, in eV, where the level is in the gap and the curves give one under 2.5", "methods_and_checks": ["DFT, in supercells of 120 to 224 sites, with the screened hybrid HSE06, r²SCAN with 1/ε∞ of exact exchange (DD-r²SCAN), the middle-range hybrid HISS and plain r²SCAN. Each has its own band edges and its own curves, along the line between the two charges' minima. A small v is a vacancy. These missed their lab check: half of 16 in HSE06 were 0.12 to 2.3 eV where the measured activation energy is under 0.09, so a high one doesn't show that the real capture is slow."], "members": [{"member": "(+3/+2)", "note": "HSE06's is over 2.5."}, {"member": "(+1/0)", "note": "Its own record has further notes. HSE06's is not found, as the level stops moving."}, {"member": "(0/-1)"}, {"member": "(-2/-3)", "note": "-2 is never the stable charge. Its own record has further notes.", "HSE06": 0.01, "DD-r²SCAN": 0.01, "HISS": 0.01, "r²SCAN": 0.03}]}, {"quantity": "the classical barrier to capturing a hole, in eV, where the level is in the gap and the curves give one under 2.5", "methods_and_checks": ["DFT, in supercells of 120 to 224 sites, with the screened hybrid HSE06, r²SCAN with 1/ε∞ of exact exchange (DD-r²SCAN), the middle-range hybrid HISS and plain r²SCAN. Each has its own band edges and its own curves, along the line between the two charges' minima. A small v is a vacancy. These missed their lab check: half of 16 in HSE06 were 0.12 to 2.3 eV where the measured activation energy is under 0.09, so a high one doesn't show that the real capture is slow."], "members": [{"member": "(+3/+2)", "DD-r²SCAN": 0.04, "HISS": 0.07}, {"member": "(+1/0)", "note": "Its own record has further notes. HSE06's, DD-r²SCAN's and HISS's rest on an extended curve.", "HSE06": 0.02, "HISS": 0.06, "r²SCAN": 0.0}, {"member": "(0/-1)", "note": "DD-r²SCAN's, HISS's and r²SCAN's rest on an extended curve."}, {"member": "(-2/-3)", "note": "-2 is never the stable charge. Its own record has further notes. HSE06's is not found, as too few points count."}]}]}